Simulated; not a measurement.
{"material": "amorphous W₅₀B₄₀Si₁₀", "nominal_atomic_percent": {"B": 40.0, "Si": 10.0, "W": 50.0}, "how_its_cells_were_made": "The learned potential PET-MAD-S 1.6 cooled 6 melts of about 100 atoms (starting temperature 4400 to 4500 K) at 120 K/ps, with its pressure corrected to DFT's, to 45% of their starting temperature, and then to 300 K in a few ps. VASP, in r²SCAN at one k-point, without spin, then relaxed each glass's atoms and volume at 0 K. So fast a quench leaves more disorder than a real glass has, and the composition may really crystallise or unmix.", "cell": "Number 5 of 6. One cell's values scatter about the glass's.", "atoms_in_the_cell": {"B": 40, "Si": 10, "W": 50}, "structure": {"method": "A learned potential's quench, relaxed in r²SCAN by VASP.", "cubic_cell_side_angstrom": 10.575, "positions_angstrom": {"B": [[4.98, 7.46, 4.76], [1.95, 9.41, 2.0], [0.37, 8.66, 1.41], [1.88, 0.1, 4.43], [4.6, 0.83, 3.02], [1.83, 3.76, 0.04], [6.3, 10.31, 10.23], [0.23, 1.51, 2.38], [2.76, 3.19, 1.48], [9.9, 9.56, 7.39], [3.59, 3.9, 10.46], [10.47, 4.26, 4.45], [8.44, 9.38, 6.36], [5.97, 8.34, 7.67], [4.76, 5.45, 2.66], [7.96, 5.91, 1.73], [9.75, 10.45, 5.68], [2.23, 2.13, 6.45], [1.37, 1.68, 8.06], [9.56, 5.4, 2.39], [0.02, 5.67, 5.54], [4.77, 0.78, 9.99], [3.23, 5.45, 3.7], [10.03, 2.16, 0.94], [8.08, 6.15, 10.54], [7.19, 8.84, 2.52], [3.31, 9.95, 3.41], [3.79, 5.19, 6.83], [3.57, 9.59, 6.79], [9.07, 3.93, 3.32], [2.35, 6.03, 7.42], [7.12, 2.4, 1.46], [8.08, 5.55, 7.15], [1.41, 6.69, 5.94], [2.89, 7.45, 8.68], [1.05, 8.14, 3.05], [0.66, 4.56, 7.78], [9.8, 10.17, 9.24], [2.43, 2.45, 4.68], [6.76, 3.17, 0.02]], "Si": [[5.76, 4.83, 7.4], [9.06, 7.47, 7.51], [4.7, 7.47, 0.71], [6.94, 1.15, 8.23], [1.94, 9.95, 9.05], [5.4, 2.18, 6.66], [0.44, 6.39, 1.15], [8.45, 1.66, 5.49], [8.89, 9.84, 1.62], [7.12, 3.79, 5.62]], "W": [[0.94, 7.86, 7.82], [0.07, 2.97, 9.44], [9.52, 1.24, 7.71], [7.1, 8.24, 0.48], [2.28, 8.07, 0.15], [4.23, 7.46, 6.87], [8.38, 1.12, 10.44], [5.43, 9.39, 3.9], [0.31, 1.95, 4.83], [1.5, 5.71, 9.54], [9.55, 5.5, 9.0], [6.25, 1.71, 4.34], [9.69, 8.1, 10.15], [7.03, 7.61, 5.88], [6.58, 0.26, 1.87], [6.8, 4.08, 3.04], [5.12, 2.99, 9.14], [3.77, 0.78, 5.2], [1.13, 6.07, 3.65], [6.84, 6.67, 8.74], [6.02, 5.3, 0.65], [9.27, 7.58, 2.64], [5.11, 5.36, 5.01], [10.18, 8.09, 5.27], [4.23, 5.8, 9.21], [4.59, 9.19, 9.11], [8.04, 9.84, 4.24], [3.97, 3.31, 3.46], [6.47, 6.91, 3.13], [8.66, 3.99, 0.74], [0.11, 10.11, 3.38], [8.57, 5.7, 4.63], [4.94, 2.38, 1.23], [7.7, 9.41, 8.54], [1.3, 10.51, 6.57], [2.84, 5.42, 1.42], [2.41, 8.59, 5.07], [2.62, 3.64, 8.21], [3.52, 7.63, 2.93], [0.58, 3.68, 2.29], [3.63, 0.92, 7.95], [8.7, 1.79, 2.8], [2.35, 1.25, 2.59], [7.72, 3.5, 8.57], [0.47, 0.15, 0.46], [9.59, 3.93, 6.57], [2.62, 1.68, 10.33], [5.88, 10.19, 6.48], [1.96, 4.38, 5.66], [4.08, 10.04, 1.21]]}}, "density": {"method": "The volume that VASP's r²SCAN gave after the learned potential's quench.", "known_error": "Against 31 measured amorphous metals it was 3% high on average, and its root-mean-square error in a change was 9%.", "g_per_cm3": 13.9}, "resistivity": {"method": "Calculated by the Kubo–Greenwood formula, in r²SCAN without spin, by our plane-wave PAW DFT code, at 500 eV on a shifted 3×3×3 mesh. The formula's delta function is broadened to a half-width of 0.1 eV at 1/e of its height. The conductivity is averaged over the axes. The structure is VASP's relaxed one, with no thermal motion, so the temperature enters only by the Fermi function. Spin–orbit coupling, localisation beyond the cell, and a real sample's impurities, voids and surfaces are left out.", "known_error": "It narrowly missed our bar on 93 measured amorphous metals with under 40% of Mn, Fe and Co. It was about 10% low on average, and the root-mean-square error of the logarithm was 26% (32% among films), against 53% for one constant. By a split made afterwards, the 71 that are based on transition metals give 21% against 28%, with 83% of clearly different pairs in the right order, where our bar is 85%. All ten that measure over 300 µΩ cm came out at 0.4 to 0.7 of that. Only one of the 93 held nitrogen, and none was a boride or phosphide of an early transition metal.", "at_300_k_microohm_cm": 164.0, "at_other_broadenings_microohm_cm": {"0.05 eV": 179.0, "0.2 eV": 167.0, "0.4 eV": 162.0}, "notes_on_the_results": {"cautions": ["Among the checked alloys that were calculated at 100 to 200 µΩ cm, one constant did as well as this method (22%), so a small difference from another such alloy may not be real."]}}, "density_of_states": {"method": "Our sums over the same levels, in r²SCAN without spin, by our plane-wave PAW DFT code, each broadened by exp(−x²/s²) with s = 0.15 eV, and counting both spins.", "known_error": "It wasn't checked against measurements. A measured Sommerfeld coefficient is larger than the bare one, by the electrons' coupling to vibrations and spins.", "at_the_fermi_level_per_ev_and_atom": 0.39}, "run_times": ["r²SCAN ground state and Kubo–Greenwood sums in our DFT code (100 atoms): 109 s on 16 vCPUs (AMD EPYC)."]}